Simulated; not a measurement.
{"formula": "Ag5Br2F5", "space_group": "P-1", "property": "relaxed structure and formation energy", "method": {"name": "r²SCAN", "program": "dft", "known_error": "On oxides and halides in our tests, it missed measured formation enthalpies by 0.07 eV per atom and volumes by 1% on average. Its competing phases and elements may have used any of our builds. Put on one zero, their energies agreed within 0.13 meV per atom in nine of ten, but about one magnetic run in fifty ended in another state."}, "notes": ["The hull is built from a list of measured and predicted phases of these elements, in the same method. Most of those were relaxed by a learned potential and then loosely by DFT, which in a few left the potential's cell as it was.", "In our tests the cohesive energies of 22 transition metals missed by 0.4 eV per atom on average, and a compound carries its elements' errors in proportion.", "A label such as Ag1 counts that element's sites, in the structure's order.", "The formation energy is relative to fcc Ag, solid Br₂ and F₂ molecules.", "Our list of phases has no other structure of this formula, so none was compared.", "Its gap is called direct or indirect in the zone of the magnetic cell, which is twice as large as the crystal's primitive cell and folds its bands.", "r²SCAN can choose the wrong magnetic order, or give one to a crystal that really has none."], "caution": "Some of these results are doubtful; see the notes after them.", "values": {"formation_energy_eV_per_atom": -0.989, "energy_above_hull_meV_per_atom": 29, "cohesive_energy_eV_per_atom": 2.77, "band_gap_eV": 0.13, "gap_is_direct": false, "least_direct_gap_eV": 0.17, "density_g_per_cm3": 6.23, "volume_Å3_per_atom": 17.63, "magnetic_order": "antiferromagnetic", "kind_of_order_is_decided_in_this_method": true, "net_moment_μB_per_formula_unit": 0.0, "dimensions_of_bonding": 3, "is_polar": false, "nearest_neighbours_Å": {"Ag–F": 2.15, "Ag–Br": 2.57}, "neighbours": {"Ag1": "4 F (2 at 2.18 and 2 at 2.90 Å, the nearest two 180° apart), 2 Br at 2.57 Å and 2 Ag at 3.19 Å [AgF₂Br₂ square]", "Ag2": "4 F at 2.31 to 2.72 Å, 2 Br at 2.74 and 2.82 Å and 1 Ag at 3.19 Å", "Ag3": "5 F (3 at 2.15 to 2.26 and 2 at 2.58 to 2.73 Å) and 1 Br at 2.60 Å [AgF₅Br octahedron, uneven bonds, angles 79 to 100°]", "Br": "4 Ag at 2.57 to 2.82 Å", "F1": "4 Ag (2 at 2.15 and 2 at 2.73 Å, the nearest two 180° apart)", "F2": "5 Ag at 2.18 to 2.90 Å", "F3": "4 Ag at 2.22 to 2.58 Å"}, "lowest_mixture_of_other_formulas": [{"formula": "Ag3Br2F2", "space_group": "C2/m", "share_of_atoms": 0.583, "formation_energy_eV_per_atom": -0.841, "structure_is_from": "OQMD"}, {"formula": "Ag3F4", "space_group": "I-42d", "share_of_atoms": 0.292, "formation_energy_eV_per_atom": -1.241, "structure_is_by_analogy": true}, {"formula": "AgF2", "space_group": "Pbca", "share_of_atoms": 0.125, "formation_energy_eV_per_atom": -1.328, "structure_is_from": "the Materials Project"}], "energy_above_that_mixture_meV_per_atom": 29}, "structure": {"cell": {"a": 3.681, "b": 5.66, "c": 10.65, "alpha": 102.78, "beta": 100.78, "gamma": 82.27}, "sites": [["Ag", "1a", 0, 0, 0], ["Ag", "2i", 0.1828, 0.4741, 0.8276], ["Ag", "2i", 0.3141, 0.2358, 0.4396], ["Br", "2i", 0.2516, 0.9046, 0.2267], ["F", "1b", 0, 0, 0.5], ["F", "2i", 0.3307, 0.3094, 0.0552], ["F", "2i", 0.328, 0.5352, 0.6196]], "relaxed_in": "r²SCAN", "before_relaxation": {"source": "a calculated one from the Alexandria database", "space_group": "P-1", "cell": {"a": 3.772, "b": 6.144, "c": 10.448, "alpha": 104.34, "beta": 95.34, "gamma": 90.78}, "sites": [["Ag", "1a", 0, 0, 0], ["Ag", "2i", 0.2217, 0.4297, 0.8333], ["Ag", "2i", 0.3035, 0.2382, 0.4308], ["Br", "2i", 0.3176, 0.9087, 0.2185], ["F", "1b", 0, 0, 0.5], ["F", "2i", 0.2538, 0.3506, 0.0779], ["F", "2i", 0.3094, 0.5244, 0.6165]]}}, "notes_on_the_results": {"notes": ["DFT reaches this structure both by itself and after a learned potential has taken the relaxation's first steps. No distortion of lower symmetry was looked for, except any that an order of spins or orbitals brings, so the crystal may be unstable against one.", "The crystal's relaxation moved far from the starting structure.", "Through its 2 Br and 4 F, Ag1 shares edges with 8 Ag, and corners with 6 Ag (Ag–F/Br–Ag 123 to 161°). Through its 2 Br and 4 F, Ag2 shares edges with 7 Ag, and corners with 7 Ag (Ag–F/Br–Ag 93 to 161°). Through its 1 Br and 5 F, Ag3 shares edges with 5 Ag, and corners with 8 Ag (Ag–F/Br–Ag 93 to 180°).", "In r²SCAN, a gap as narrow as this crystal's is often half the real one, or less."]}, "run_times": {"relaxation_and_ground_state": ["The learned potential PET-MAD, first guess at the structure, which DFT may not use (12 atoms): 12 s on 4 vCPUs (Intel Xeon).", "r²SCAN single point, 3 runs (12 atoms): from 16 s (112 k-points, light settings) to 33 s (48 k-points, spin-polarised) on 4 vCPUs (Intel Xeon), summing to 75 s.", "r²SCAN single point, 37 runs (spin-polarised): from 6 s (12 atoms, 112 k-points, light settings) to 51 s (24 atoms, 60 k-points, light settings) on 16 vCPUs, summing to 11 min.", "r²SCAN relaxation, 5 runs (spin-polarised): from 18 s (12 atoms, 80 k-points, 2 steps) to 67 s (12 atoms, 200 k-points, 9 steps) on 16 vCPUs, summing to 4.6 min.", "r²SCAN single point with band energies, 3 runs (24 atoms, 224 k-points, spin-polarised): from 1.8 min (bands at 15 k-points) to 2.9 min (bands at 112 k-points) on 16 vCPUs (Intel Xeon), summing to 6.8 min.", "Together these used 6.1 vCPU-hours."]}}